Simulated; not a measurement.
{"formula": "Ru", "space_group": "P6_3/mmc", "property": "sound speeds, the Debye temperature, and rough estimates of the thermal conductivity", "method": {"name": "Christoffel's equation for sound, starting from the crystal as relaxed in revPBE+D3", "program": "dft", "run_in": "revPBE+D3", "by_quantity": ["Debye temperature, longitudinal speed of sound, transverse speed of sound: revPBE+D3, from the elastic constants"], "in_general": "The elastic constants, from strained cells in the ground state's own method, give the speeds and the Debye temperature. Cahill's model gives the conductivity of a glass, and Slack's formula a rough one for the crystal, with no scattering calculated and the anharmonicity guessed from Poisson's ratio. In our test on 51 measured crystals, with r²SCAN's elastic constants, Slack's was typically off by a factor of 2.6, either way. The ground state's own program gives the stresses. Our own scripts fit the elastic constants to them, and apply the published formulas."}, "values": {"longitudinal_sound_speed_of_a_polycrystal_in_km/s": 7.11, "shear_sound_speed_of_a_polycrystal_in_km/s": 4.18, "Debye_mean_of_the_sound_speeds_in_km/s": 4.63, "highest_sound_speed_in_any_direction_in_km/s": 7.51, "lowest_sound_speed_in_any_direction_in_km/s": 4.06, "acoustic_impedance_of_a_polycrystal_in_MRayl": 89.8, "Debye_temperature_from_the_elastic_constants_in_K": 582, "least_lattice_thermal_conductivity_at_300_K_by_Cahill's_model_in_W/(m_K)": 1.24, "lattice_thermal_conductivity_at_300_K_by_Slack's_formula_in_W/(m_K)": null}, "structure": {"cell": {"a": 2.688, "c": 4.247}, "sites": [["Ru", "2c", "1/3", "2/3", 0.25]], "relaxed_in": "revPBE+D3", "starting_structure": "a measured one from the Crystallography Open Database"}, "notes_on_the_results": {"notes": ["Sound, from the elastic constants by the DFT code's revPBE+D3: in a polycrystal 7.11 km/s lengthwise and 4.18 in shear, from a bulk modulus of 344 GPa, a shear modulus of 221 GPa and a density of 12.63 g/cm³. Its acoustic impedance is 89.8 MRayl.", "The three waves' speeds in km/s are 7.08, 4.14 and 4.06 along a; 7.51, 4.06 and 4.06 along c. Over all directions they range from 4.06 to 7.51.", "Debye temperature: 582 K, from a mean speed of 4.63 km/s, which is over the single crystal's directions and weights the slowest waves most.", "Cahill's model gives 1.24 W/(m K) at 300 K for the conductivity that its lattice would have as a glass, which is roughly the least that it could have.", "In revPBE+D3 it is a metal, whose electrons carry and scatter heat, so Slack's estimate is left out."]}, "run_times": {"this_calculation": ["revPBE+D3 relaxation in a fixed cell for the elastic constants, 2 runs (2 atoms, 17,100 k-points, 1 step): 4 to 6 s each on 4 vCPUs.", "revPBE+D3 relaxation in a fixed cell for the elastic constants, 2 runs (2 atoms, 17,100 k-points, 3 steps): 30 to 38 s each on 16 vCPUs.", "Together these used 19 vCPU-minutes."]}}